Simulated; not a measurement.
{"formula": "K6MnS4", "space_group": "P6_3mc", "property": "Bader charges", "method": {"name": "r²SCAN+rVV10, with Bader's analysis of the density", "program": "our DFT code", "known_error": "In our tests on over 100 crystals, our DFT code's and VASP's mean charges of an element differed by 0.01 e in the median, and by about 0.3 e at most, in perchlorates, where our DFT code's match a calculation with all the electrons."}, "notes": ["A Bader charge is not an oxidation state: in a salt it's usually smaller, and in an alloy it also counts how the atoms share the space.", "Our own script averages the atoms' charges, and gives any maximum of the density on a bond between two like atoms of a non-metal or metalloid to those atoms.", "The remaining notes are on the crystal's structure and ground state.", "Without a U, the gap in r²SCAN+rVV10 of a compound with moments on an open d shell can be several times too narrow.", "r²SCAN+rVV10 can choose the wrong magnetic order, or give one to a crystal that really has none."], "values": {"mean_charges_e": {"K": 0.78, "Mn": 1.13, "S": -1.46}, "mean_basin_volumes_Å3": {"K": 22.1, "Mn": 13.9, "S": 39.7}}, "structure": {"cell": {"a": 9.815, "c": 7.583}, "sites": [["K", "6c", 0.1467, 0.8533, 0], ["K", "6c", 0.4717, 0.5283, 0.3199], ["Mn", "2b", "1/3", "2/3", 0.704], ["S", "2b", "1/3", "2/3", 0.0272], ["S", "6c", 0.196, 0.804, 0.6048]], "relaxed_in": "r²SCAN+rVV10", "starting_structure": "a measured one from the Crystallography Open Database"}, "ground_state": {"method": "r²SCAN+rVV10", "program": "our DFT code", "energy_above_hull_meV_per_atom": 0, "magnetic_order": "antiferromagnetic"}, "notes_on_the_results": {"notes": ["The basins leave out 3% of the cell, where the density is under 0.001 electrons per bohr³."]}, "run_times": {"this_property": ["Our DFT code, r²SCAN+rVV10 single point with Bader charges (22 atoms, 80 k-points, spin-polarised): 43 s on 16 vCPUs (AMD EPYC)."]}}